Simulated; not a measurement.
{"formula": "MnGaIO6", "space_group": "P-31c", "property": "relaxed structure and formation energy", "method": {"name": "r²SCAN", "program": "our DFT code", "known_error": "On oxides and halides in our tests, it missed measured formation enthalpies by 0.07 eV per atom and volumes by 1% on average. Its competing phases and elements may have used any of our builds. Put on one zero, their energies agreed within 0.13 meV per atom in nine of ten, but about one magnetic run in fifty ended in another state."}, "notes": ["A learned potential took the relaxation's first steps, and DFT finished it. No distortion of lower symmetry was looked for, except any that an order of spins or orbitals brings, so the crystal may be unstable against one.", "The values with spin–orbit coupling rest on a further run, with no atom moved and the spins started along c. All the others leave it out. In our tests on six compounds, our DFT code and VASP differed by 0.01 eV per atom on average in the coupling's effect on the formation energy.", "The hull is built from a list of measured and predicted phases of these elements, in the same method. Most of those were relaxed by a learned potential and then loosely by DFT, which in a few left the potential's cell as it was.", "In our tests the cohesive energies of 22 transition metals missed by 0.4 eV per atom on average, and a compound carries its elements' errors in proportion.", "Our list of phases has no other structure of this formula, so none was compared.", "r²SCAN can choose the wrong magnetic order, or give one to a crystal that really has none."], "caution": "Some of these results are doubtful; see the notes after them.", "structure": {"cell": {"a": 5.051, "c": 9.275}, "sites": [["Mn", "2b", 0, 0, 0], ["Ga", "2c", "1/3", "2/3", 0.25], ["I", "2d", "2/3", "1/3", 0.25], ["O", "12i", 0.0136, 0.3662, 0.6365]], "relaxed_in": "r²SCAN", "before_relaxation": {"source": "a calculated one from the Alexandria database", "space_group": "P-31c", "cell": {"a": 5.119, "c": 9.471}, "sites": [["Mn", "2b", 0, 0, 0], ["Ga", "2c", "1/3", "2/3", 0.25], ["I", "2d", "2/3", "1/3", 0.25], ["O", "12i", 0.014, 0.368, 0.6371]]}}, "values": {"formation_energy_eV_per_atom": -1.195, "energy_above_hull_meV_per_atom": 160, "cohesive_energy_eV_per_atom": 3.9, "band_gap_eV": 1.37, "gap_is_direct": true, "least_direct_gap_eV": 1.37, "density_g_per_cm3": 5.63, "volume_Å3_per_atom": 11.38, "magnetic_order": "antiferromagnetic", "kind_of_order_is_decided_in_this_method": true, "net_moment_μB_per_formula_unit": 0.0, "formation_energy_with_spin_orbit_eV_per_atom": -1.185, "band_gap_with_spin_orbit_eV": 1.37, "dimensions_of_bonding": 3, "is_polar": false, "nearest_neighbours_Å": {"I–O": 1.89, "Ga–O": 1.98, "Mn–O": 2.21}, "neighbours": {"Mn": "6 O at 2.21 Å [MnO₆ octahedron]", "Ga": "6 O at 1.98 Å [GaO₆ octahedron, angles 80 to 94°]", "I": "6 O at 1.89 Å [IO₆ octahedron, angles 84 to 92°]", "O": "1 I at 1.89 Å, 1 Ga at 1.98 Å and 1 Mn at 2.21 Å"}, "shortest_distances_of_other_pairs_Å": {"Mn–Ga": 3.73}, "lowest_mixture_of_other_formulas": [{"formula": "Ga(IO3)3", "space_group": "P6_3", "share_of_atoms": 0.481, "formation_energy_eV_per_atom": -0.623, "structure_is_from": "the Materials Project"}, {"formula": "MnO2", "space_group": "P4_2/mnm", "share_of_atoms": 0.333, "formation_energy_eV_per_atom": -2.008, "structure_is_from": "the Materials Project"}, {"formula": "Ga2O3", "space_group": "C2/m", "share_of_atoms": 0.185, "formation_energy_eV_per_atom": -2.087, "structure_is_from": "the Materials Project"}], "energy_above_that_mixture_meV_per_atom": 160}, "notes_on_the_results": {"notes": ["Through its 6 O, Mn shares corners with 6 Ga and 6 I. Through its 6 O, Ga shares edges with 3 I, and corners with 6 Mn. Through its 6 O, I shares edges with 3 Ga, and corners with 6 Mn.", "The formation energy is relative to antiferromagnetic δ-Mn (lower in r²SCAN than its usual form), α-Ga, solid I₂ and O₂ molecules.", "The band gap is direct, at Γ.", "Without a U, the gap in r²SCAN of a compound with moments on an open d shell can be several times too narrow."]}, "run_times": {"relaxation_and_ground_state": ["The learned potential PET-OMat, first guess at the structure, which DFT may not use (18 atoms): 13 s on 4 vCPUs (AMD EPYC).", "Our DFT code, r²SCAN single point, 2 runs (18 atoms, spin-polarised): 10 s (48 k-points) and 23 s (144 k-points, light settings) on 4 vCPUs (Intel Xeon).", "Our DFT code, r²SCAN single point, 9 runs (spin-polarised): from 5 s (18 atoms, 192 k-points, light settings) to 52 s (72 atoms, 48 k-points, light settings) on 16 vCPUs, summing to 3.0 min.", "Our DFT code, r²SCAN relaxation (18 atoms, 108 k-points, spin-polarised, 6 steps): 8 s on 16 vCPUs (AMD EPYC).", "Our DFT code, r²SCAN single point with band energies, 2 runs (18 atoms, 256 k-points, spin-polarised): 13 s (bands at 4 k-points) and 20 s (bands at 72 k-points) on 16 vCPUs (Intel Xeon).", "Our DFT code, r²SCAN single point with band energies (18 atoms, 48 k-points, bands at 7 k-points, spin-polarised): 11 s on 4 vCPUs (AMD EPYC).", "Our DFT code, r²SCAN+SOC single point with band energies (18 atoms, 48 k-points, bands at 7 k-points): 12 s on 16 vCPUs (Intel Xeon).", "Together these used 65 vCPU-minutes."]}}